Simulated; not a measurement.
{"formula": "TiS", "space_group": "P6_3/mmc", "property": "electric field gradients and quadrupole couplings", "method": {"name": "r²SCAN", "program": "dft", "known_error": "In our tests on 74 crystals, 83 quadrupole couplings of various elements lay typically 10% from the measured ones, and within 25% four times in five, though small ones can be far off."}, "notes": ["The gradients are for atoms at rest. Vzz is the tensor's principal value of largest size. A coupling is the size of eQVzz/h, for the isotope's tabulated quadrupole moment Q (Stone, IAEA, INDC(NDS)-0833, 2021).", "The remaining notes are on the crystal's structure and ground state.", "A real form can lie above another if it is made at high pressure or temperature. DFT can also misrank two forms, as r²SCAN puts rutile above anatase, and hcp Co above bcc."], "caution": "Some of these results are doubtful; see the notes after them.", "structure": {"cell": {"a": 3.266, "c": 6.418}, "sites": [["Ti", "2a", 0, 0, 0], ["S", "2c", "1/3", "2/3", 0.25]], "relaxed_in": "r²SCAN", "starting_structure": "a measured one from the Crystallography Open Database"}, "values": {"sites": {"Ti": {"Vzz_1e21_V_per_m2": -1.27, "asymmetry": 0.0, "Vzz_axis": "along c", "isotope": "49Ti", "quadrupole_coupling_size_MHz": 7.6, "highest_NQR_line_MHz": 1.63}, "S": {"Vzz_1e21_V_per_m2": 2.54, "asymmetry": 0.0, "isotope": "33S", "quadrupole_coupling_size_MHz": 4.27, "highest_NQR_line_MHz": 2.13}}}, "ground_state": {"method": "r²SCAN", "program": "dft", "energy_above_hull_meV_per_atom": 65, "magnetic_order": "none"}, "notes_on_the_results": {"notes": ["At S, a coarser mesh of k-points may change the gradient by up to a quarter, or by 0.04 × 10²¹ V/m² where it is small.", "The remaining notes are on the crystal's structure and ground state.", "The crystal lies 65 meV per atom above another structure of this formula, one from the Materials Project in space group P-6m2."]}, "run_times": {"this_property": ["r²SCAN single point with electric field gradients (4 atoms, 20,808 k-points): 5 s on 16 vCPUs (AMD EPYC).", "r²SCAN single point with electric field gradients (4 atoms, 8,125 k-points): 6 s on 4 vCPUs (AMD EPYC).", "Together these used 1.7 vCPU-minutes."]}}